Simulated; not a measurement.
{"formula": "Ba4P2O", "space_group": "I4/mmm", "property": "band gap", "method": {"name": "HSE06, without phonons or spin–orbit coupling, but for the values that name the coupling", "program": "dft", "known_error": "In our tests on 150 semiconductors to which it gave 1 to 4 eV, HSE06 missed the measured gap by 0.3 eV on average, and was up to about 1 eV too narrow in ionic ones."}, "notes": ["Coordinates of k are in the reciprocal axes of the conventional cell."], "caution": "The crystal's structure or ground state is in some doubt; see the notes after the results.", "structure": {"cell": {"a": 5.099, "c": 16.866}, "sites": [["Ba", "4c", 0, 0.5, 0], ["Ba", "4e", 0, 0, 0.1768], ["P", "4e", 0, 0, 0.3647], ["O", "2a", 0, 0, 0]], "relaxed_in": "r²SCAN+rVV10", "starting_structure": "a calculated one from the Alexandria database"}, "values": {"band_gap_eV": 1.28, "gap_type": "direct", "valence_top_at": "zone-boundary point k = (0, 0, 1)", "conduction_bottom_at": "zone-boundary point k = (0, 0, 1)", "least_direct_gap_eV": 1.28, "band_gap_with_spin_orbit_eV": 1.26}, "ground_state": {"method": "r²SCAN+rVV10", "program": "dft", "energy_above_hull_meV_per_atom": 12, "band_gap_eV": 0.92, "magnetic_order": "none"}, "notes_on_the_results": {"notes": ["The gap with spin–orbit coupling is HSE06's, less the 0.02 eV that the coupling takes from the gap in r²SCAN on this structure.", "The remaining notes are on the crystal's structure and ground state.", "The crystal lies 12 meV per atom above another structure of this formula, one from the Materials Project in space group Cmce."]}, "run_times": {"this_property": ["HSE06 single point with band energies (7 atoms, 64 k-points, bands at 3 k-points): 13 s on 16 vCPUs (AMD EPYC).", "r²SCAN single point, 2 runs (7 atoms): 6 s (75 k-points) and 8 s (200 k-points) on 4 vCPUs (AMD EPYC).", "r²SCAN single point with band energies, 2 runs (7 atoms, 100 k-points): 7 s (bands at 3 k-points) and 13 s (bands at 60 k-points) on 4 vCPUs (AMD EPYC).", "r²SCAN+SOC single point with band energies (7 atoms, 64 k-points, with a search for the band edges over many further k-points): 8 s on 16 vCPUs (AMD EPYC).", "Together these used 7.9 vCPU-minutes.", "Of these, the runs added for a study of the band edges with spin–orbit coupling (methods run: r²SCAN, r²SCAN+SOC) used 4.4 vCPU-minutes.", "A calculation may also rest on runs that weren't added for it."]}}